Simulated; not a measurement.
{"formula": "LiMgPb2", "space_group": "P4/mmm", "property": "relaxed structure and formation energy", "method": {"name": "r²SCAN", "program": "dft", "known_error": "On alloys and other crystals with few anions or none in our tests, it missed measured formation enthalpies by 0.05 eV per atom and volumes by 1.5% on average. Its competing phases and elements may have used any of our builds. Put on one zero, their energies agreed within 0.13 meV per atom in nine of ten, but about one magnetic run in fifty ended in another state."}, "notes": ["DFT took every step of the relaxation. No distortion of lower symmetry was looked for, except any that an order of spins or orbitals brings, so the crystal may be unstable against one.", "The values with spin–orbit coupling rest on a further run, with no atom moved. All the others leave it out.", "The hull is built from a list of measured and predicted phases of these elements, in the same method. Most of those were relaxed by a learned potential and then loosely by DFT, which in a few left the potential's cell as it was.", "Without spin–orbit coupling, which lowers free atoms of Tl, Pb, Bi and Po, the cohesive energy is too high.", "The states at the Fermi level are averaged over about 0.1 eV.", "The formation energy is relative to bcc Li, hcp Mg and fcc Pb."], "caution": "Some of these results are doubtful; see the notes after them.", "structure": {"cell": {"a": 3.625, "c": 7.336}, "sites": [["Li", "1a", 0, 0, 0], ["Mg", "1b", 0, 0, 0.5], ["Pb", "2h", 0.5, 0.5, 0.2435]], "relaxed_in": "r²SCAN", "before_relaxation": {"source": "a calculated one from the Alexandria database", "space_group": "Pmmm", "cell": {"a": 3.625, "b": 3.761, "c": 7.24}, "sites": [["Li", "1a", 0, 0, 0], ["Mg", "1c", 0, 0, 0.5], ["Pb", "2t", 0.5, 0.5, 0.2417]]}}, "values": {"formation_energy_eV_per_atom": -0.208, "energy_above_hull_meV_per_atom": 16, "cohesive_energy_eV_per_atom": 2.44, "band_gap_eV": 0.0, "states_at_fermi_level_per_eV_per_atom": 0.32, "unenhanced_sommerfeld_coefficient_mJ_per_K2_per_mol_of_atoms": 0.77, "density_g_per_cm3": 7.68, "volume_Å3_per_atom": 24.1, "magnetic_order": "none", "formation_energy_with_spin_orbit_eV_per_atom": -0.217, "band_gap_with_spin_orbit_eV": 0.0, "states_at_fermi_level_with_spin_orbit_per_eV_per_atom": 0.34, "dimensions_of_bonding": 3, "is_polar": false, "nearest_neighbours_Å": {"Li–Pb": 3.12, "Mg–Pb": 3.18}, "neighbours": {"Li": "8 Pb at 3.12 Å [cube]", "Mg": "8 Pb at 3.18 Å and 4 Mg at 3.62 Å", "Pb": "4 Li at 3.12 Å, 4 Mg at 3.18 Å and 5 Pb (1 at 3.57 and 4 at 3.62 Å)"}, "shortest_distances_of_other_pairs_Å": {"Li–Li": 3.62, "Li–Mg": 3.67}, "lowest_mixture_of_other_formulas": [{"formula": "LiPb", "space_group": "Pm-3m", "share_of_atoms": 0.5, "formation_energy_eV_per_atom": -0.319, "structure_is_from": "the Materials Project"}, {"formula": "Mg2Pb", "space_group": "Fm-3m", "share_of_atoms": 0.375, "formation_energy_eV_per_atom": -0.173, "structure_is_from": "the Materials Project"}, {"formula": "Pb", "share_of_atoms": 0.125}], "energy_above_that_mixture_meV_per_atom": 16}, "notes_on_the_results": {"notes": ["The crystal's relaxation began in space group Pmmm with 4 atoms in the primitive cell, and ended within 0.03 Å of the higher symmetry of space group P4/mmm.", "Started from a learned potential's guess instead, DFT relaxes the crystal into another form, which isn't clearly lower.", "Another structure of this formula, one from the Materials Project in space group Fm-3m, lies 5 meV per atom below the crystal, which counts as a tie, and has nearly the same volume.", "No moments survive from a start with parallel spins."]}, "run_times": {"relaxation_and_ground_state": ["The learned potential PET-MAD, first guess at the structure, which DFT may not use (4 atoms): 14 s on 4 vCPUs (AMD EPYC).", "r²SCAN single point, 6 runs (4 atoms): from 8 s (320 k-points, light settings) to 13 s (320 k-points, spin-polarised, light settings) on 4 vCPUs (Intel Xeon), summing to 59 s.", "r²SCAN relaxation, 3 runs (4 atoms): from 12 s (144 k-points, 5 steps) to 22 s (392 k-points, 7 steps) on 4 vCPUs (Intel Xeon), summing to 54 s.", "r²SCAN relaxation, 2 runs (4 atoms): 14 s (2,156 k-points, 6 steps) and 29 s (2,184 k-points, 11 steps) on 16 vCPUs (Intel Xeon).", "r²SCAN single point with band energies (4 atoms, 448 k-points, bands at 373 k-points): 15 s on 4 vCPUs (Intel Xeon).", "r²SCAN single point with density of states (4 atoms, 1,536 k-points): 28 s on 4 vCPUs (Intel Xeon).", "r²SCAN+SOC single point with density of states (4 atoms, 1,536 k-points): 20 s on 16 vCPUs (Intel Xeon).", "Together these used 28 vCPU-minutes."]}}